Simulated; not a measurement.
{"formula": "Cs2TcBr5Cl", "space_group": "I4mm", "property": "magnetic ground state among collinear orders", "method": {"name": "r²SCAN+rVV10", "program": "dft", "known_error": "On insulators without a U in our tests, it told rightly whether a magnet has a net moment or is an antiferromagnet in 124 of 135, missed measured ordered moments by 0.4 μB on average, and gave an order to 9 of 22 that really have none. Its competing phases and elements may have used any of our builds. Put on one zero, their energies agreed within 0.13 meV per atom in nine of ten, but about one magnetic run in fifty ended in another state."}, "notes": ["The moments are spins alone, and a site's is that within a sphere whose radius is about 0.4 of its atom's shortest bond. That holds only a third to three quarters of a 4d or 5d ion's spin.", "A label such as Br1 counts that element's sites, in the structure's order.", "Without a U, the gap in r²SCAN+rVV10 of a compound with moments on an open d shell can be several times too narrow."], "caution": "Some of these results are doubtful; see the notes after them.", "values": {"magnetic_order": "antiferromagnetic", "kind_of_order_is_decided_in_this_method": true, "net_moment_μB_per_formula_unit": 0.0, "site_moments_μB": {"Tc": [2.09, -2.09], "Br1": [0.03, -0.03], "Br2": [0.03, -0.03], "Cl": [0.05, -0.05]}, "list_of_orders": [{"order": "the ground state's order (spins opposed in all of the Tc–Tc pairs at 7.45 Å and half at 7.48 Å)", "energy_meV_per_magnetic_atom": -8.0}, {"order": "spins opposed in none of the Tc–Tc pairs at 7.45 Å and all at 7.48 Å", "energy_meV_per_magnetic_atom": -6.5}, {"order": "spins opposed in half of the Tc–Tc pairs at 7.45 Å and half at 7.48 Å", "energy_meV_per_magnetic_atom": -5.7}, {"order": "parallel spins", "energy_meV_per_magnetic_atom": 0}]}, "structure": {"cell": {"a": 7.454, "c": 10.611}, "sites": [["Cs", "4b", 0, 0.5, 0], ["Tc", "2a", 0, 0, 0.2489], ["Br", "2a", 0, 0, 0.4866], ["Br", "8c", 0.2396, 0.2396, 0.2497], ["Cl", "2a", 0, 0, 0.0254]], "relaxed_in": "r²SCAN+rVV10", "starting_structure": "a calculated one from the Alexandria database"}, "ground_state": {"method": "r²SCAN+rVV10", "program": "dft", "energy_above_hull_meV_per_atom": 2}, "notes_on_the_results": {"notes": ["By their coarse meshes of k-points, the list's energies can be several meV off.", "Spins are opposed in all of the Tc–Tc pairs at 7.45 Å and in half at 7.48 Å. The spins form alternating (110) layers, 5.3 Å apart. With its spins parallel, the net moment is 3.00 μB per formula unit, which counts the spin outside the spheres too.", "This is the lowest state found from five collinear starts. The list's distances and energies, per Tc, are from rougher runs with fewer k-points, on the structure relaxed from parallel spins. With the full k-points, and relaxed only where that promised a gain, this state lies 7.9 meV per Tc below parallel spins. Relaxing this order promised next to no gain, so its structure is the one to which the parallel start relaxed. The list leaves out the state without moments, which lies at +1561."]}}